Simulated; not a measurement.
{"formula": "CeSc2Br6", "space_group": "C2/m", "property": "orbital make-up of the electronic states", "method": {"name": "r²SCAN+rVV10, with Löwdin's projections of the states", "program": "our DFT code", "known_error": "In our tests on 61 crystals, our DFT code and VASP agreed within 0.05 eV on a centre and 1 point on a share nine times in ten, but another choice of orbitals often changes a share by 10 to 60% of itself, and typically moves a centre by 0.1 eV, or by 0.3 for an early metal's d and 0.7 for a metal's p."}, "notes": ["Our DFT code projects the states on free atoms' orbitals, made orthogonal by Löwdin's method, and our own script averages over energy, so counts and shares are approximate.", "A shell's centre is the mean energy of the middle 80% of its filled states, over all its element's atoms, and its marks are the means around their 10% and 90% points. Its count includes its share of the bonds, so a formally empty shell has one too.", "The shares of the highest filled and the lowest empty state are means over any states that are degenerate with them. Those within 0.3 eV can differ, since a flatter band nearby can outweigh that state.", "The rest of the states lies in shells that aren't named, such as most elements' outer s, or in no orbital, as between the atoms. Most metals' empty p shells aren't projected on, so their neighbours' counts and shares take in part of that weight.", "The d shells of Ce and Sc are wide enough to take in part of the neighbours' states, so their weight in the filled states can be too high.", "These states are calculated without spin–orbit coupling, which would split Br 4p and Ce 4f.", "The remaining notes are on the crystal's structure and ground state.", "r²SCAN leaves the 4f electron of trivalent Ce at the Fermi level, which can make an insulator a metal. A partly filled 4f shell has several states in r²SCAN, and a calculation can end in one that is up to 0.1 eV per atom above the lowest.", "Beside the open 4f shell of trivalent Ce, Eu or Yb, the gap in r²SCAN+rVV10 usually opens at the 4f levels, and was 4 to 8 times too narrow in our tests on five oxides.", "r²SCAN+rVV10 can choose the wrong magnetic order, or give one to a crystal that really has none."], "structure": {"cell": {"a": 13.868, "b": 3.809, "c": 11.053, "beta": 118.25}, "sites": [["Ce", "2a", 0, 0, 0], ["Sc", "4i", 0.3463, 0, 0.6893], ["Br", "4i", 0.0006, 0, 0.2741], ["Br", "4i", 0.3162, 0, 0.4171], ["Br", "4i", 0.3105, 0, 0.9083]], "relaxed_in": "r²SCAN+rVV10", "starting_structure": "a calculated one from the Alexandria database"}, "values": {"filled_shells": {"Ce 5d": {"electrons_per_atom": 2.0, "centre_eV": -3.25, "lower_mark_eV": null, "upper_mark_eV": -0.3}, "Ce 4f": {"electrons_per_atom": 1.3, "centre_eV": -0.18, "lower_mark_eV": -1.8, "upper_mark_eV": -0.1}, "Sc 3d": {"electrons_per_atom": 1.7, "centre_eV": -2.97, "lower_mark_eV": -7.2, "upper_mark_eV": -0.1}, "Br 4p": {"electrons_per_atom": 5.3, "centre_eV": -4.87, "lower_mark_eV": -6.1, "upper_mark_eV": -3.9}}, "shares_within_0.3_eV_of_the_valence_band_top_percent": {"Ce 4f": 44, "Sc 3d": 37, "Ce 5d": 9, "Br 4p": 5, "the rest": 5}, "shares_within_0.3_eV_of_the_conduction_band_bottom_percent": {"Sc 3d": 39, "Ce 4f": 34, "Ce 5d": 20, "Br 4p": 4, "the rest": 3}, "shares_of_the_highest_filled_state_percent": {"Sc 3d": 58, "Ce 5d": 22, "Br 4p": 14, "the rest": 5}, "shares_of_the_lowest_empty_state_percent": {"Sc 3d": 37, "Ce 5d": 34, "Ce 4f": 20, "Br 4p": 6, "the rest": 4}}, "ground_state": {"method": "r²SCAN+rVV10", "program": "our DFT code", "energy_above_hull_meV_per_atom": 68, "magnetic_order": "antiferromagnetic"}, "notes_on_the_results": {"notes": ["Part of Ce 5d lies far down, among the s bands, which pull its lower mark down to −8.9 eV, so that isn't given as a value.", "Energies are from the valence-band top, and states are counted down to −12 eV, or −17 for Ce 5d, Sc 3d and Br 4p. A shell may have gaps between its marks, so its centre is a mean and needn't be a level. Weight in a distant band can pull a mark far out, and the centre too."]}, "run_times": {"this_property": ["Our DFT code, r²SCAN+rVV10 single point with density of states (18 atoms, 72 k-points, 450-point k-mesh for the density of states, spin-polarised): 4.2 min on 16 vCPUs (Intel Xeon)."]}}